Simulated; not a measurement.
{"formula": "AlGeTe3", "space_group": "P-31m", "property": "surface energy and band edges", "of": {"face": "(1 0 -1 3)", "termination": "Te, with Te at 0.80 Å, half a plane of Ge at 1.34 Å, Te at 1.61 Å, Al at 1.71 Å, Te at 2.22 Å and Te at 3.02 Å beneath it as cut"}, "method": {"name": "r²SCAN+rVV10 on a slab, with HSE06 for the band edges that are marked so", "program": "dft", "known_error": "In our tests on ten faces, ionisation energies were on average 0.4 eV off in HSE06 and 0.8 in r²SCAN, and up to 1.1 and 1.7 too low (MgO), and seven faces' affinities 0.3 and 0.4 eV off on average, and up to 0.9 and 1.2; the surface energy is untested."}, "notes": ["The band edges are the crystal's own, and leave out the face's states in the gap.", "Layers, chains or molecules can stay where the learned potential left them, with forces under the limit, so the outer atoms' moves are unsure.", "The cut isn't flat, but goes round some atoms.", "The cut breaks 3.0 Al–Te (2.84 Å) bonds per nm², for the two new faces together.", "The slab is bare and stoichiometric. A learned potential (PET-OMat) chose its cut and starting positions, from which r²SCAN+rVV10 relaxed it, with its middle held. A reconstruction may have been missed.", "The remaining notes are on the crystal's structure and ground state.", "The gap in r²SCAN+rVV10 is typically 20 to 30% too narrow, by our tests.", "With spin–orbit coupling a gap in r²SCAN+rVV10 is usually too narrow, so it needn't be nearer the real one than the gap without."], "values": {"surface_energy_J_per_m2": 0.25, "ionisation_energy_eV": 5.55, "electron_affinity_eV": 4.19, "ionisation_energy_hse06_eV": 5.73, "electron_affinity_hse06_eV": 4.07, "gap_at_face_eV": 1.21, "filled_surface_states_above_valence_top_eV": 0.15, "tensile_surface_stress_averaged_over_directions_N_per_m": 0.2, "outer_atoms_move_out_from_slab_middle_A": {"Te": -0.18}}, "structure": {"cell": {"a": 6.935, "c": 7.166}, "sites": [["Al", "2c", "1/3", "2/3", 0], ["Ge", "2e", 0, 0, 0.1662], ["Te", "6k", 0.3623, 0, 0.2469]], "relaxed_in": "r²SCAN+rVV10", "starting_structure": "a calculated one, made by putting other elements into a structure from the Materials Project or the Crystallography Open Database and relaxing it with the learned potential PET-OMat", "slab": {"atoms": 80, "thickness_A": 17.8, "surface_cell": {"a": 6.93, "b": 19.7, "gamma": 79.9}}}, "ground_state": {"method": "r²SCAN+rVV10", "program": "dft", "energy_above_hull_meV_per_atom": 0, "magnetic_order": "none"}, "notes_on_the_results": {"notes": ["The values leave out spin–orbit coupling, which takes the crystal's gap from 1.36 to 1.12 eV, and can move both band edges."]}, "run_times": {"this_property": ["The learned potential PET-OMat, first guess at the structure, which DFT may not use (10 atoms): 10 s on 4 vCPUs (AMD EPYC).", "The learned potential PET-OMat, screening and relaxations of candidate slabs, 3 runs (at most 128 atoms): from 60 s (1 face) to 4.3 min (13 faces) on 16 vCPUs (AMD EPYC), summing to 7.4 min.", "r²SCAN+rVV10 relaxation in a fixed cell, 2 runs (cell with vacuum): 8 s (20 atoms, 9 k-points, 4 steps) and 23 s (50 atoms, 3 k-points, 5 steps) on 16 vCPUs (AMD EPYC).", "r²SCAN+rVV10 single point, 3 runs: from 7 s (10 atoms, 36 k-points) to 20 s (10 atoms, 66 k-points) on 4 vCPUs (AMD EPYC), summing to 38 s.", "r²SCAN+rVV10 single point (50 atoms, 6 k-points, cell with vacuum): 4 s on one H100 GPU.", "r²SCAN+rVV10 relaxation in a fixed cell (30 atoms, 9 k-points, cell with vacuum, 2 steps): 17 s on 4 vCPUs (AMD EPYC 9R45).", "r²SCAN+rVV10 relaxation in a fixed cell, 6 runs (cell with vacuum): from 32 s (30 atoms, 6 k-points, 7 steps) to 2.3 min (50 atoms, 24 k-points, 7 steps) on 16 vCPUs (AMD EPYC), summing to 6.9 min.", "r²SCAN+rVV10 single point, 3 runs: from 9 s (20 atoms, 4 k-points, cell with vacuum) to 31 s (30 atoms, 9 k-points, cell with vacuum) on 4 vCPUs, summing to 51 s.", "r²SCAN+rVV10 single point, 9 runs: from 11 s (30 atoms, 4 k-points, cell with vacuum) to 2.1 min (50 atoms, 48 k-points, cell with vacuum) on 16 vCPUs (AMD EPYC), summing to 6.4 min.", "r²SCAN+rVV10 single point with band energies, 3 runs (cell with vacuum): from 14 s (30 atoms, 9 k-points, bands at 7 k-points) to 2.5 min (80 atoms, 6 k-points, bands at 11 k-points) on 16 vCPUs (AMD EPYC), summing to 3.8 min.", "r²SCAN+rVV10 single point with band energies, 2 runs (10 atoms, bands at 1 k-point): 4 s (3×3×3 k-mesh) and 6 s (4×4×4 k-mesh) on 4 vCPUs.", "HSE06 single point with band energies (10 atoms, 4×4×4 k-mesh, bands at 4 k-points): 25 s on 16 vCPUs (AMD EPYC).", "HSE06 single point, 4 runs (cell with vacuum): from 13 s (20 atoms, 4 k-points) to 2.4 min (30 atoms, 9 k-points) on 16 vCPUs, summing to 5.4 min.", "Together these used 8.3 vCPU-hours and 4 s of an H100.", "These runs were for 4 cuts of its faces together."]}}